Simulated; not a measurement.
{"formula": "Li2MgH4", "space_group": "Pbam", "property": "Bader charges", "method": {"name": "r²SCAN, with Bader's analysis of the density", "program": "our DFT code", "known_error": "In our tests on over 100 crystals, our DFT code's and VASP's mean charges of an element differed by 0.01 e in the median, and by about 0.3 e at most, in perchlorates, where our DFT code's match a calculation with all the electrons."}, "notes": ["A Bader charge is not an oxidation state: in a salt it's usually smaller, and in an alloy it also counts how the atoms share the space.", "Our own script averages the atoms' charges, and gives any maximum of the density on a bond between two like atoms of a non-metal or metalloid to those atoms.", "The remaining notes are on the crystal's structure and ground state.", "The gap in r²SCAN is typically 20 to 30% too narrow, by our tests."], "structure": {"cell": {"a": 4.874, "b": 9.254, "c": 2.913}, "sites": [["Li", "4g", 0.0152, 0.29, 0], ["Mg", "2b", 0, 0, 0.5], ["H", "4g", 0.2044, 0.0875, 0], ["H", "4h", 0.2224, 0.8244, 0.5]], "relaxed_in": "r²SCAN", "starting_structure": "a calculated one from the Materials Project"}, "values": {"mean_charges_e": {"Li": 0.88, "Mg": 1.67, "H": -0.86}, "mean_basin_volumes_Å3": {"Li": 3.6, "Mg": 5.7, "H": 13.2}}, "ground_state": {"method": "r²SCAN", "program": "our DFT code", "energy_above_hull_meV_per_atom": 20, "magnetic_order": "none"}, "run_times": {"this_property": ["Our DFT code, r²SCAN single point with Bader charges (14 atoms, 288 k-points): 11 s on 4 vCPUs (Intel Xeon)."]}}